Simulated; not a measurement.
{"title": "NH₃ adding across the Si–N back bond (to *NH) of (*N)₂(*NH)SiF, on β-Si₃N₄(0001) with 6.0 NH₂ and 6.0 NH per nm²", "sort": "addition across a back bond", "process": "chemical etching, by neutral molecules or atoms in a vacuum, with no ions, light or solvent", "equation": "(*N)₂(*NH)SiF + NH₃(g) → (*N)₂SiF(NH₂)···*NH₂", "notation": "A star marks an atom that is bound to the rest of the solid, a dot a dangling bond, and (g) one molecule or atom in the gas.", "surface": "β-Si₃N₄(0001) with 6.0 NH₂ and 6.0 NH per nm². On the reacting Si atom, F took the place of NH₂.", "molecules": ["NH₃, ammonia"], "series": [{"series": "A molecule breaks one of a surface atom's bonds (the proton's relay: none; the surface: β-Si₃N₄(0001) with 6.0 NH₂ and 6.0 NH per nm²; the site: 1; the bond: to *NH (a back bond); the atom's end groups: F; the atom's bonds to the solid: 3)", "what_changes": "the etchant", "here": "NH₃"}, {"series": "A molecule breaks one of a surface atom's bonds (the etchant: NH₃; the proton's relay: none; the atom's end groups: F; the atom's bonds to the solid: 3; the kind of bond: one to the solid)", "what_changes": "the surface and its site", "here": "β-Si₃N₄(0001) with 6.0 NH₂ and 6.0 NH per nm²; site 1; (*N)₂(*NH)SiF; bond to *NH (a back bond)"}, {"series": "A molecule breaks one of a surface atom's bonds (the etchant: NH₃; the proton's relay: none; the surface: β-Si₃N₄(0001) with 6.0 NH₂ and 6.0 NH per nm²; the site: 1; the atom's end groups at first: F; the kind of bond: one to the solid; the earlier steps' gas: HF)", "what_changes": "the number of earlier steps on that atom", "here": "0, (*N)₂(*NH)SiF, bond to *NH (a back bond)"}], "method": {"slab": "The slab was cut from the bulk crystal, with five atomic planes. Its lowest layers are held at the bulk's places, and their cut bonds are capped with H. Its top was annealed with the learned potential PET-MAD-S 1.6, and r²SCAN+rVV10 then chose among several forms. For this record DFT relaxed all but the 60 held atoms of the slab's 157 (Si₄₅N₆₈H₄₃F), in a periodic cell of 13.16 by 13.16 Å at 120° (1.50 nm²) that is 25 Å high. The cell's sides and the held atoms' places were set beforehand, with our DFT code, another plane-wave PAW code.", "dft": "Plane-wave PAW DFT in VASP 6.6.1, with a cutoff of 500 eV, the Γ point alone, Gaussian smearing of 0.01 eV and a dipole correction. Each gas is one molecule in a box, at the same cutoff. The PAW datasets are VASP's F_GW_new, H_GW, N_GW_new and Si, whose projectors are applied in real space on slabs. Structures were converged on r²SCAN+rVV10's own forces, to 0.03 eV/Å unless a doubt says otherwise, by our optimiser, in which a learned potential only chooses the next point. Each energy is then a single point from a fresh start, with its total moment held at a whole number. Where a closed shell on a slab had orbitals that polarise easily, or a narrow gap, a start with opposed moments was tried too, and a triplet if that won, if the gap was narrow or, in r²SCAN+rVV10, if one atom had filled and empty levels close together. A molecule with a small gap was tried at other total moments. Other methods began from r²SCAN+rVV10's moments, and on a slab kept an open shell's total. The lowest state is given, and that search can miss a lower one. The values in HSE06-D3(BJ), rev-vdW-DF2 and RPBE are such single points on r²SCAN+rVV10's structures, and not those methods' own minima or saddles. RPBE has no dispersion term, so can put a state that dispersion binds, as it does a large adsorbed molecule, far too high. The values on a finer k-mesh are single points on the same structures. Short launches in RPBE start each run, seed its spins, and print the charges of r²SCAN+rVV10's orbitals, which they then hold still. Their energies and forces, of which VASP can warn, aren't used. HSE06's exact exchange is on VASP's coarser grid (PRECFOCK = Fast), which by an estimate puts about 1% of such cases off by 0.02 to 0.05 eV, or over 10% of a small value.", "search": "Paths were searched with the potential PET-MAD (PET-MAD-S 1.6, learned from r²SCAN without spin), with D3(BJ) added. From 1 choice of reacting atoms it relaxed 154 poses with the bonds half made, tried to climb from 4 of them to saddles, and drove the bonds from 16 other starts, and found 18 paths, repeats included. 2 of the lowest paths were then tried in DFT. The record gives one that runs downhill from the gas if there is one, and otherwise the lowest, preferring those without side reactions. Each saddle has a negative curvature in DFT, and was followed down on both sides. A lower path, or another reaction altogether, may exist. Any barrier between the gas and the path's start wasn't searched for in DFT. Beside those counts, a second search from 22 new starts, with another learned potential, offered DFT one further path. The lowest product was also sought by a second search, from new starts.", "clusters": "A value “on a cluster” is the slab's in HSE06-D3(BJ), plus the named method's less HSE06-D3(BJ)'s on H11FN4Si2, which is cut from each structure around the reacting atoms, with H on its 7 cut bonds. A gas is its own cluster. Those runs are PySCF's, all-electron and scalar-relativistic (X2C), with density fitting and no counterpoise correction. The functionals are in x2c-TZVPPall with added diffuse functions, and the VV10 and rVV10 terms are evaluated on densities that were converged without them. CCSD(T) is on restricted Hartree–Fock orbitals in x2c-TZVPPall, with a frozen core, and without the empty natural orbitals that MP2 and HSE06 hardly fill. MP2 adds those orbitals and the step to x2c-QZVPPall with diffuse functions, without extrapolating. Whatever the cluster leaves out, such as most of a molecule's binding by dispersion, stays the hybrid's. As a test of the cut, the change from r²SCAN+rVV10 to HSE06-D3(BJ) in the barrier differs by 0.01 eV between cluster and slab, or 0% of that value. In six steps of deposition, ωB97M-V's values on a cluster lay a mean 0.07 eV (6%) from its values on the whole slab in our DFT code, mostly binding more, and 0.19 eV (25%) for one adsorption.", "zero_point_terms": "They are harmonic, from the vibrations of 11 atoms at and around the reacting bonds, with all the others held. DFT's are from central differences of 0.03 Å, which soften the turning of an X–H, so that a free H₂'s or HF's reads up to about 200i cm⁻¹. "}, "known_errors": ["Where 17 saddles from the same search were set against experiments, mostly for small molecules on silicon and metals, r²SCAN+rVV10's energy from the gas was off by 0.38 eV on average (70% of their mean size), and too low in 16. Against seven measured activation energies of eliminations from silanes, halodisilanes and germanes in the gas, r²SCAN+rVV10 with zero-point terms was off by 0.18 eV on average (8%), and missed our mark on the changes between like reactions (0.28 eV off, or about 100% of their mean size). On those molecules ωB97M-V (7%) and CCSD(T) (5%) met our marks. The highest step of one atom's removal didn't predict the measured activation energies of eight whole etches of Si and SiO₂, and missed our mark. Three of those, all by halogens or their atoms, had a stage for which no path to a stable product was found, and the other five were off by 0.8 eV on average (about 80%). These checks, and any counts of repeated searches, are from calculations in our DFT code, another code. The quickest 26 of 28 steps that were searched afresh in both codes had the same sort of outcome, though in one a search found only a part of the path. Their r²SCAN+rVV10 barriers and other energies differed by a mean 0.018 eV (under 2%), and by at most 0.05 eV but for two reaction energies (0.13 and 0.28 eV), whose searches probably found different products. The other 2 weren't compared.", "In a random 44 steps with a whole barrier, a harder search from another seed moved that by a mean 0.04 eV (3%), and lowered no highest saddle by over 0.05 eV, but in two it found only a barrier 0.3 or 0.5 eV (5 or 48%) higher. Of eight with a partial or stray path, it lowered one by 1.05 eV (75% of those barriers' mean). Of 11 with no barrier, it gave a saddle in one. ", "Energies are electronic ones, extrapolated to no smearing, with no zero-point, thermal or entropy terms and no spin–orbit coupling. They hold for this slab and coverage, and the slab's size wasn't varied for this case."], "doubts": ["The crystal's own narrow channels run straight through the slab, to its held back.", "Some of these results are doubtful; see the notes after them."], "reacting_bonds": {"mechanism_searched": "The reacting Si atom gains NH₂, and its N gains H. The learned potential found no product in which those two stay apart, so they may keep a dative bond (···).", "site_and_mechanism": "directly", "bonds_to_form": ["Si85–N158", "N99–H159"], "bonds_to_break": ["N158–H159"], "bonds_free_to_break_or_stay": ["Si85–N99"]}, "outcome": "One saddle was found on the path.", "values": [{"quantity": "barrier", "definition": "The energy of the saddle less that of the adsorbed complex. The path itself starts 1.30 eV above the latter, and no barrier between those two was calculated.", "eV": {"r²SCAN+rVV10": 2.25, "CCSD(T) on a cluster": 2.49, "HSE06-D3(BJ)": 2.3, "rev-vdW-DF2": 2.17, "RPBE": 2.71, "ωB97M-V on a cluster": 2.42, "r²SCAN+rVV10 on a finer k-mesh": 2.25}, "agreement": "The slab's 3 methods with dispersion span 0.13 eV, or 6% of r²SCAN+rVV10's value.", "zero_point_term_to_add_eV": {"r²SCAN+rVV10": -0.07}}, {"quantity": "saddle's energy from the gas", "definition": "The energy of the saddle less that of the reactants apart. It's negative where the saddle lies below the gas's level.", "eV": {"r²SCAN+rVV10": 1.91, "CCSD(T) on a cluster": 2.17, "HSE06-D3(BJ)": 1.97, "rev-vdW-DF2": 1.86, "RPBE": 2.63, "ωB97M-V on a cluster": 2.1, "r²SCAN+rVV10 on a finer k-mesh": 1.91}, "agreement": "The slab's 3 methods with dispersion agree on the sign, and span 0.11 eV, or 6% of r²SCAN+rVV10's value. RPBE, without dispersion, has the same sign as r²SCAN+rVV10.", "zero_point_term_to_add_eV": {"r²SCAN+rVV10": -0.02}}, {"quantity": "reverse barrier", "definition": "The energy of the saddle less that of the path's end.", "eV": {"r²SCAN+rVV10": 0.63, "CCSD(T) on a cluster": 0.78, "HSE06-D3(BJ)": 0.61, "rev-vdW-DF2": 0.56, "RPBE": 0.62, "ωB97M-V on a cluster": 0.73, "r²SCAN+rVV10 on a finer k-mesh": 0.63}, "agreement": "The slab's 3 methods with dispersion span 0.07 eV, or 11% of r²SCAN+rVV10's value.", "zero_point_term_to_add_eV": {"r²SCAN+rVV10": -0.15}}, {"quantity": "adsorption energy", "definition": "The energy of the adsorbed complex less that of the reactants apart. It's negative where the gas binds, before it reacts. Only places near the reacting sites were searched.", "eV": {"r²SCAN+rVV10": -0.34, "CCSD(T) on a cluster": -0.32, "HSE06-D3(BJ)": -0.33, "rev-vdW-DF2": -0.31, "RPBE": -0.08, "ωB97M-V on a cluster": -0.33, "r²SCAN+rVV10 on a finer k-mesh": -0.34}, "agreement": "The slab's 3 methods with dispersion agree on the sign, and span 0.03 eV, or 9% of r²SCAN+rVV10's value. RPBE, without dispersion, has the same sign as r²SCAN+rVV10.", "zero_point_term_to_add_eV": {"r²SCAN+rVV10": 0.05}}, {"quantity": "reaction energy", "definition": "The energy of the path's end less that of the reactants apart. It's negative where the step releases energy. The product is the minimum in which this path ends, and may not be the lowest.", "eV": {"r²SCAN+rVV10": 1.29, "CCSD(T) on a cluster": 1.39, "HSE06-D3(BJ)": 1.35, "rev-vdW-DF2": 1.3, "RPBE": 2.01, "ωB97M-V on a cluster": 1.36, "r²SCAN+rVV10 on a finer k-mesh": 1.28}, "agreement": "The slab's 3 methods with dispersion agree on the sign, and span 0.06 eV, or 5% of r²SCAN+rVV10's value. RPBE, without dispersion, has the same sign as r²SCAN+rVV10.", "zero_point_term_to_add_eV": {"r²SCAN+rVV10": 0.13}}], "rate_constants": {"about": "log₁₀ of rates in s⁻¹ over one saddle at one site, by harmonic transition-state theory. Each takes its method's energies, and r²SCAN+rVV10's quantum vibrations of the atoms that the zero-point terms cover, with those under 50 cm⁻¹ raised to that. The spread is that of the methods with dispersion. It isn't the whole error, since tunnelling, other paths, anharmonic motion and the other atoms' entropy are left out. None is given where a barrier is too low for the theory, or from a molecule that the method binds by under 3kT. They haven't been checked against measurements, and aren't rates of growth or etching.", "tables": [{"of": "From the gas over the saddle. It's for a free site and an ideal gas at 1 Torr, and holds while adsorbed molecules mostly desorb again. None is given where they would mostly fill the site.", "rates": [{"celsius": 25, "log10_per_second": {"r²SCAN+rVV10": -29.7, "CCSD(T) on a cluster": -34.1, "HSE06-D3(BJ)": -30.6, "rev-vdW-DF2": -28.8, "RPBE": -41.9, "ωB97M-V on a cluster": -32.8}, "spread_in_decades": 5.3}, {"celsius": 250, "log10_per_second": {"r²SCAN+rVV10": -16.1, "CCSD(T) on a cluster": -18.6, "HSE06-D3(BJ)": -16.6, "rev-vdW-DF2": -15.6, "RPBE": -23.0, "ωB97M-V on a cluster": -17.9}, "spread_in_decades": 3.0}, {"celsius": 600, "log10_per_second": {"r²SCAN+rVV10": -8.7, "CCSD(T) on a cluster": -10.2, "HSE06-D3(BJ)": -9.0, "rev-vdW-DF2": -8.4, "RPBE": -12.9, "ωB97M-V on a cluster": -9.8}, "spread_in_decades": 1.8}]}, {"of": "From the adsorbed complex over the saddle. The molecule can desorb instead, so this doesn't rank gases by how readily they react.", "rates": [{"celsius": 25, "log10_per_second": {"r²SCAN+rVV10": -25.6, "CCSD(T) on a cluster": -29.7, "HSE06-D3(BJ)": -26.4, "rev-vdW-DF2": -24.3, "RPBE": null, "ωB97M-V on a cluster": -28.5}, "spread_in_decades": 5.4}, {"celsius": 250, "log10_per_second": {"r²SCAN+rVV10": -10.1, "CCSD(T) on a cluster": -12.4, "HSE06-D3(BJ)": -10.6, "rev-vdW-DF2": -9.4, "RPBE": null, "ωB97M-V on a cluster": -11.7}, "spread_in_decades": 3.0}, {"celsius": 600, "log10_per_second": {"r²SCAN+rVV10": -1.8, "CCSD(T) on a cluster": -3.2, "HSE06-D3(BJ)": -2.1, "rev-vdW-DF2": -1.4, "RPBE": null, "ωB97M-V on a cluster": -2.8}, "spread_in_decades": 1.8}]}, {"of": "Backwards from the path's end over the saddle.", "rates": [{"celsius": 25, "log10_per_second": {"r²SCAN+rVV10": 5.0, "CCSD(T) on a cluster": 2.5, "HSE06-D3(BJ)": 5.2, "rev-vdW-DF2": 6.1, "RPBE": 5.1, "ωB97M-V on a cluster": 3.2}, "spread_in_decades": 3.6}, {"celsius": 250, "log10_per_second": {"r²SCAN+rVV10": 8.7, "CCSD(T) on a cluster": 7.2, "HSE06-D3(BJ)": 8.8, "rev-vdW-DF2": 9.3, "RPBE": 8.7, "ωB97M-V on a cluster": 7.6}, "spread_in_decades": 2.1}, {"celsius": 600, "log10_per_second": {"r²SCAN+rVV10": 10.7, "CCSD(T) on a cluster": 9.8, "HSE06-D3(BJ)": 10.8, "rev-vdW-DF2": 11.1, "RPBE": 10.7, "ωB97M-V on a cluster": 10.1}, "spread_in_decades": 1.3}]}]}, "notes": ["A separate search over sites and conformers found no product of this equation alone that lies more than 0.05 eV below this path's."], "states": {"about": "All of these are r²SCAN+rVV10's, unless a key names another method. An atom's number is its place in the cell, and a bonded neighbour is any atom within about 1.3 times the sum of the covalent radii, which at a saddle can be a mere contact. Energies count from the surface before the step, with any arriving gas far away. An imaginary wavenumber is from DFT's curvature along a direction that the optimiser's model gave, so its size is roughly a lower limit. Stiff vibrations are the harmonic ones above 1300 cm⁻¹, of the atoms around the reacting bonds alone. A slab's gap and edges are those of the whole thin slab at its k-points, surface states and underside included, so they aren't the material's own. Where a molecule has no bound empty level, its LUMO is a state of its box. The dipole is the whole cell's, and is positive where its positive end is on top. Bader's charges are from VASP's smooth valence density, in basins that critic2 found, and in tests lay up to 0.23 e from those of our DFT code (about 6% of Si's, and 10% of H's). ", "in_order": [{"state": "the surface before the step", "is": "a minimum", "lengths_Å": {"Si85–N99": 1.7}, "stiff_vibrations_per_cm": [3376], "bonded_neighbours_Å": {"Si85": "F157 1.61, N99 1.70, N94 1.71, N79 1.72", "N99": "H132 1.02, Si85 1.70, Si72 1.72"}, "bader_charges_e": {"Si85": 3.15, "N99": -2.02}, "gap_eV": {"r²SCAN+rVV10": 3.86, "HSE06-D3(BJ)": 4.3}, "band_edges_from_the_vacuum_eV": {"r²SCAN+rVV10": {"highest_filled": -4.42, "lowest_empty": -0.56}, "HSE06-D3(BJ)": {"highest_filled": -5.05, "lowest_empty": -0.74}}, "dipole_e_Å": 0.6, "angles_deg": {"Si85–N99–Si72": 126}}, {"state": "the arriving gas", "is": "a molecule of NH₃", "lengths_Å": {"N158–H159": 1.01}, "stiff_vibrations_per_cm": [1663, 1665, 3449, 3570, 3574], "bonded_neighbours_Å": {"N158": "H160 1.01, H159 1.01, H161 1.01", "H159": "N158 1.01"}, "bader_charges_e": {"N158": -1.23, "H159": 0.41}, "homo_lumo_gap_eV": {"r²SCAN+rVV10": 6.21, "HSE06-D3(BJ)": 6.75}}, {"state": "the adsorbed complex", "is": "a minimum off the path, the lowest that was found with the gas whole, which may lie at another site", "energy_eV": -0.34, "lengths_Å": {"N158–H159": 1.02, "H159–F157": 2.17, "N158–H154": 2.39}, "stiff_vibrations_per_cm": [1655, 1675, 3361, 3421, 3533, 3552], "bonded_neighbours_Å": {"H154": "N148 1.02", "F157": "Si85 1.62", "N158": "H160 1.02, H161 1.02, H159 1.02", "H159": "N158 1.02"}, "bader_charges_e": {"H154": 0.46, "F157": -0.87, "N158": -1.27, "H159": 0.46, "sum over the atoms from the gas": 0.01}, "gap_eV": {"r²SCAN+rVV10": 3.74, "HSE06-D3(BJ)": 4.15}, "dipole_e_Å": 0.73}, {"state": "the path's start", "is": "a minimum", "energy_eV": 0.97, "lengths_Å": {"Si85–N158": 2.06, "N99–H159": 2.51, "N158–H159": 1.02, "Si85–N99": 1.76}}, {"state": "the saddle", "is": "a saddle", "energy_eV": 1.91, "lengths_Å": {"Si85–N158": 1.94, "N99–H159": 1.28, "N158–H159": 1.25, "Si85–N99": 1.9}, "angles_deg": {"H159–N158–Si85": 75, "N99–Si85–N158": 75, "N158–H159–N99": 134, "Si85–N99–H159": 76}, "imaginary_wavenumber_per_cm": 1163, "stiff_vibrations_per_cm": [1514, 1610, 1832, 3278, 3390, 3527], "bonded_neighbours_Å": {"Si85": "F157 1.70, N94 1.75, N79 1.76, N99 1.90, N158 1.94", "N99": "H132 1.03, H159 1.28, Si72 1.71, Si85 1.90", "N158": "H161 1.02, H160 1.02, H159 1.25, Si85 1.94", "H159": "N158 1.25, N99 1.28"}, "bader_charges_e": {"Si85": 3.12, "N99": -1.92, "N158": -1.53, "H159": 0.52, "sum over the atoms from the gas": -0.1}, "gap_eV": {"r²SCAN+rVV10": 3.7, "HSE06-D3(BJ)": 4.11}, "dipole_e_Å": 0.77}, {"state": "the path's end", "is": "a minimum", "energy_eV": 1.29, "lengths_Å": {"Si85–N158": 1.79, "N99–H159": 1.03, "N158–H159": 2.14, "Si85–N99": 1.94}, "stiff_vibrations_per_cm": [1587, 1654, 3120, 3225, 3501, 3600], "bonded_neighbours_Å": {"Si85": "F157 1.69, N94 1.76, N158 1.79, N79 1.83, N99 1.94", "N99": "H159 1.03, H132 1.04, Si72 1.75, Si85 1.94", "N158": "H160 1.01, H161 1.01, Si85 1.79", "H159": "N99 1.03"}, "bader_charges_e": {"Si85": 3.14, "N99": -1.81, "N158": -1.57, "H159": 0.49, "sum over the atoms from the gas": -0.27}, "gap_eV": {"r²SCAN+rVV10": 3.65, "HSE06-D3(BJ)": 4.14}, "dipole_e_Å": 0.74}]}, "structures": {"about": "Positions in Å of the reacting groups and the atoms that hold them, with the vacuum along +z. The minima and saddles are r²SCAN+rVV10's. The slab is periodic in its plane, so two bonded atoms may be printed a cell apart.", "the path's start": "Si72 -1.15 2.44 11.54; N79 1.90 1.34 11.60; Si85 1.54 2.09 13.16; N94 2.19 3.73 13.24; N99 -0.14 2.56 12.88; H132 -0.44 3.29 13.53; F157 2.82 1.43 14.07; N158 0.71 0.82 14.56; H159 -0.31 0.79 14.65; H160 1.05 -0.07 14.16; H161 1.16 0.91 15.46", "the saddle": "Si72 -1.19 2.43 11.53; N79 1.92 1.35 11.60; Si85 1.65 2.07 13.18; N94 2.21 3.73 13.24; N99 -0.18 2.52 12.91; H132 -0.46 3.31 13.50; F157 2.94 1.40 14.05; N158 0.66 1.01 14.48; H159 -0.21 1.59 13.79; H160 0.93 0.04 14.32; H161 0.89 1.26 15.43", "the path's end": "Si72 -1.21 2.43 11.48; N79 1.88 1.36 11.64; Si85 1.62 2.06 13.30; N94 2.22 3.72 13.21; N99 -0.23 2.49 12.93; H132 -0.40 3.39 13.41; F157 2.95 1.22 13.93; N158 0.91 1.62 14.89; H159 -0.75 1.87 13.56; H160 1.58 1.37 15.60; H161 0.19 2.22 15.28"}, "notes_on_the_results": {"doubts": ["The path's start lies 1.30 eV above the adsorbed complex. No path up to it was converged, so a higher saddle may lie there."]}, "run_times": ["search for the lowest product with the learned potential PET-MAD and D3(BJ), 2 runs (161 atoms): 306 to 578 s each on 16 vCPUs (AMD EPYC, Intel Xeon).", "search for the step's paths with the learned potential PET-MAD and D3(BJ) (161 atoms): 6,634 s on 16 vCPUs (AMD EPYC).", "starts for a second search with the learned potential PET-MAD and D3(BJ) (161 atoms): 618 s on 8 vCPUs (AMD EPYC).", "searches for saddles and their ends with a learned potential, and not DFT (161 atoms): 37 s on one shared H100.", "single points on a second search's paths with the learned potential PET-MAD and D3(BJ) (161 atoms): 70 s on 4 vCPUs (AMD EPYC).", "first guesses at the step's saddles with the learned potential PET-MAD and D3(BJ) (161 atoms): 623 s on 16 vCPUs (AMD EPYC).", "relaxations with a learned potential, and not DFT (161 atoms): 33 s on one shared H100.", "checks of the proposed structures with the learned potential PET-MAD and D3(BJ) (161 atoms): 60 s on 8 vCPUs (AMD EPYC).", "single points of a molecule or a capped cluster in HSE06-D3(BJ), ωB97M-V, r²SCAN+rVV10, in a triple-zeta basis, in PySCF, 5 runs (4 to 18 atoms): 16 to 104 s each on 8 vCPUs (AMD EPYC).", "CCSD(T) of a molecule or a capped cluster in a triple-zeta basis, with MP2 in a quadruple-zeta one, in PySCF, 2 runs (4 to 14 atoms): 10 to 139 s each on 8 vCPUs (AMD EPYC).", "CCSD(T) of a molecule or a capped cluster in a triple-zeta basis, with MP2 in a quadruple-zeta one, in PySCF, 3 runs (18 atoms): 250 to 370 s each on 16 vCPUs (AMD EPYC, Intel Xeon)."]}